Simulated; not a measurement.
{"material": "amorphous Si₉₂B₈ oxynitride with 92% N", "family": "silicate glasses and oxynitrides", "design": {"base": "Si", "second": "B", "second_percent": 8, "third": null, "third_percent": 0, "fourth": null, "fourth_percent": 0, "nitrogen": 92}, "nominal_atomic_percent": {"B": 3.42, "N": 52.73, "O": 4.58, "Si": 39.27}, "method": "One cell of this glass, which learned potentials quenched from the melt and DFT then relaxed. One cell's values scatter about the glass's. Springs kept the hot anions from pairing. So fast a quench leaves more disorder than a real glass has, and the composition may really crystallise or unmix. VASP then calculated the cells in r²SCAN+rVV10 at one k-point, without spin. A learned potential proposes how the ions follow a strain or a field, and directions in which it slides are pinned. That can leave one cell's modulus a fifth too high. The moduli are Voigt's averages, an upper bound. Neighbours are counted within 1.32 times the cation's usual distance to its three nearest anions, and their means are over the cations. The mean bond length averages each kind of bond's median. The formation energy is from the elements' crystals and molecules, with no correction. The electrons' responses are plain r²SCAN's. The spectrum is of independent electrons on a finer mesh, with the empty bands raised by HSE06's shift. Tauc's line is fitted where α is 30,000 to 200,000 per cm, and no gap is given where it ends well below the cells' lowest transitions. The index is at 633 nm, from ε∞ in a finite field, with that spectrum's dispersion.", "check_against_measurements": {"summary": "Against measurements on dense films and bulk glasses of oxides and oxynitrides, this method's mean error, and its root-mean-square error in a change, were: density 1% low and 5% (45 cases); Young's modulus 18% low and 21% (29 cases); index 1% high and 3% (34 cases); dielectric constant κ 3% low and 37% (76 cases); Tauc gap 13% low and 23% (31 cases, and 1 with no value). Over amorphous materials of all sorts, they were 1% high and 2% for 50 bond lengths, and 1% high and 13% for 53 coordination numbers. No formation energy or thermal conductivity was compared.", "properties": {"density": {"bar": "met", "least_change_taken_as_resolved": "12%"}, "Young's modulus": {"bar": "missed, with an error in a change of 21% (23% among films), against a bar of 11% and 64% for predicting no change", "least_change_taken_as_resolved": "26%"}, "refractive index": {"bar": "missed, with an error in a change of 4.1% among films, against a bar of 3.5% and 19% for predicting no change", "least_change_taken_as_resolved": "7%"}, "dielectric constant κ": {"bar": "missed, with an error in a change of 37% (45% among films), against a bar of 15% and 90% for predicting no change", "least_change_taken_as_resolved": "45%"}, "Tauc gap": {"bar": "missed, with an error in a change of 23%, against a bar of 9% and 39% for predicting no change", "least_change_taken_as_resolved": "26%"}, "mean bond length": {"bar": "missed, with an error in a change of 2.7% among films, against a bar of 2% and 22% for predicting no change", "least_change_taken_as_resolved": "4%"}, "mean coordination number": {"bar": "missed, with an error in a change of 13% (15% among films), against a bar of 10% and 69% for predicting no change", "least_change_taken_as_resolved": "17%"}}}, "atoms_in_the_cell": {"B": 3, "N": 53, "O": 5, "Si": 40}, "density_g_per_cm3": 2.867, "youngs_modulus_gpa": 235.072, "mean_coordination": 3.953, "mean_bond_length_angstrom": 1.724, "formation_energy_ev_per_atom": -1.181, "static_dielectric_constant": 7.413, "refractive_index": 1.963, "tauc_gap_ev": 4.534, "bulk_modulus_gpa": 149.188, "shear_modulus_gpa": 94.987, "electronic_dielectric_constant": 3.748, "hse06_gap_between_levels_at_gamma_ev": 4.225, "failures": [], "structure_from_the_learned_potential": {"cubic_cell_side_angstrom": 10.464, "positions_angstrom": {"B": [[7.118, 7.343, 9.799], [9.59, 5.045, 7.331], [5.253, 5.103, 2.527]], "N": [[7.478, 7.198, 2.611], [1.363, 10.003, 2.787], [9.614, 10.061, 8.743], [8.471, 4.569, 3.543], [6.941, 0.206, 8.056], [1.781, 7.221, 2.756], [3.669, 2.777, 1.325], [5.922, 0.323, 5.33], [2.003, 4.102, 3.056], [2.7, 6.391, 5.085], [1.299, 8.464, 6.809], [2.564, 8.63, 8.835], [0.635, 0.046, 5.304], [5.422, 1.18, 1.802], [9.224, 6.427, 7.323], [1.96, 0.66, 8.041], [9.125, 4.043, 6.394], [0.104, 7.478, 9.425], [2.912, 0.239, 0.627], [10.407, 2.694, 4.452], [7.683, 0.954, 0.298], [2.459, 1.719, 4.29], [7.219, 9.615, 2.474], [4.88, 8.064, 2.018], [6.794, 2.456, 6.224], [5.498, 8.206, 4.619], [4.983, 2.645, 4.131], [7.817, 8.691, 10.298], [5.713, 5.627, 3.793], [7.402, 6.488, 5.336], [10.239, 4.764, 8.636], [4.808, 6.357, 6.761], [0.834, 2.013, 1.835], [1.459, 4.316, 0.283], [9.153, 1.323, 6.729], [7.546, 1.913, 3.194], [4.335, 9.145, 7.061], [0.762, 9.996, 0.044], [8.873, 8.996, 6.324], [6.139, 4.003, 1.993], [10.315, 2.055, 9.76], [9.819, 8.474, 1.472], [5.599, 7.474, 9.529], [7.913, 6.23, 9.772], [0.481, 5.338, 4.8], [3.053, 4.04, 5.812], [4.194, 1.75, 6.812], [0.043, 8.079, 4.308], [5.253, 9.991, 10.308], [8.914, 3.335, 0.982], [3.94, 5.477, 1.909], [2.18, 5.907, 8.026], [3.074, 7.848, 0.526]], "O": [[7.942, 2.842, 8.682], [6.807, 7.952, 7.363], [4.311, 1.775, 9.374], [2.295, 3.277, 8.389], [3.272, 9.723, 4.807]], "Si": [[3.724, 2.529, 5.293], [4.992, 2.711, 2.366], [5.258, 7.721, 7.831], [1.319, 2.6, 3.358], [9.817, 8.895, 10.141], [1.461, 4.563, 8.966], [8.163, 8.418, 1.656], [5.646, 6.595, 5.222], [6.856, 10.204, 9.782], [1.43, 0.495, 1.388], [8.547, 10.285, 7.432], [8.579, 2.273, 10.09], [4.797, 9.498, 5.412], [4.359, 1.078, 0.44], [6.437, 1.86, 4.603], [2.389, 9.225, 10.372], [2.617, 9.525, 7.443], [7.798, 3.498, 2.355], [1.21, 6.851, 4.369], [8.109, 7.428, 6.531], [2.143, 4.796, 4.592], [3.221, 5.677, 6.607], [8.213, 2.775, 7.073], [7.453, 5.928, 3.733], [0.568, 8.478, 2.683], [4.782, 8.381, 0.304], [0.027, 8.953, 5.762], [0.49, 0.619, 9.076], [9.649, 4.252, 4.764], [6.172, 8.332, 3.044], [3.366, 7.124, 2.026], [5.874, 1.104, 6.894], [9.398, 6.252, 9.076], [2.804, 4.197, 1.478], [7.036, 0.753, 1.951], [3.183, 1.925, 8.215], [0.204, 3.111, 0.641], [2.03, 0.09, 4.259], [1.42, 7.483, 8.281], [10.247, 1.427, 5.509]]}}, "structure_relaxed_by_dft": {"cubic_cell_side_angstrom": 10.464, "positions_angstrom": {"B": [[7.121, 7.318, 9.811], [9.587, 5.046, 7.325], [5.257, 5.118, 2.522]], "N": [[7.488, 7.201, 2.616], [1.373, 10.002, 2.782], [9.608, 10.052, 8.756], [8.477, 4.573, 3.534], [6.936, 0.21, 8.055], [1.779, 7.228, 2.76], [3.675, 2.784, 1.32], [5.902, 0.328, 5.319], [1.99, 4.102, 3.053], [2.698, 6.39, 5.083], [1.293, 8.459, 6.814], [2.593, 8.613, 8.828], [0.623, 0.049, 5.298], [5.432, 1.198, 1.786], [9.219, 6.432, 7.331], [1.966, 0.643, 8.037], [9.121, 4.048, 6.392], [0.121, 7.465, 9.437], [2.902, 0.269, 0.595], [10.407, 2.701, 4.455], [7.68, 0.952, 0.295], [2.46, 1.717, 4.282], [7.218, 9.617, 2.468], [4.887, 8.052, 2.024], [6.802, 2.447, 6.218], [5.494, 8.208, 4.621], [4.984, 2.653, 4.127], [7.818, 8.686, 10.296], [5.716, 5.63, 3.793], [7.404, 6.497, 5.333], [10.245, 4.759, 8.629], [4.808, 6.353, 6.764], [0.822, 2.006, 1.829], [1.462, 4.315, 0.279], [9.16, 1.331, 6.75], [7.547, 1.918, 3.19], [4.346, 9.14, 7.065], [0.768, 9.98, 0.041], [8.867, 9.004, 6.323], [6.143, 4.015, 1.992], [10.312, 2.045, 9.762], [9.816, 8.488, 1.468], [5.605, 7.469, 9.536], [7.919, 6.214, 9.783], [0.476, 5.348, 4.81], [3.048, 4.036, 5.806], [4.193, 1.752, 6.806], [0.041, 8.085, 4.308], [5.251, 9.99, 10.318], [8.914, 3.333, 0.976], [3.935, 5.482, 1.919], [2.178, 5.892, 8.02], [3.072, 7.873, 0.544]], "O": [[7.94, 2.84, 8.685], [6.809, 7.953, 7.369], [4.32, 1.776, 9.365], [2.29, 3.261, 8.389], [3.25, 9.716, 4.847]], "Si": [[3.721, 2.528, 5.285], [5.0, 2.719, 2.366], [5.26, 7.716, 7.839], [1.312, 2.594, 3.351], [9.823, 8.88, 10.137], [1.46, 4.553, 8.962], [8.161, 8.418, 1.651], [5.643, 6.596, 5.223], [6.852, 10.198, 9.78], [1.431, 0.494, 1.385], [8.546, 10.287, 7.44], [8.576, 2.268, 10.09], [4.792, 9.494, 5.418], [4.355, 1.1, 0.44], [6.436, 1.855, 4.599], [2.399, 9.238, 10.352], [2.624, 9.514, 7.434], [7.797, 3.504, 2.349], [1.208, 6.857, 4.373], [8.107, 7.433, 6.533], [2.13, 4.795, 4.593], [3.225, 5.665, 6.601], [8.211, 2.779, 7.074], [7.457, 5.928, 3.735], [0.568, 8.482, 2.682], [4.788, 8.382, 0.312], [0.026, 8.957, 5.766], [0.489, 0.612, 9.074], [9.647, 4.258, 4.762], [6.175, 8.334, 3.049], [3.36, 7.128, 2.032], [5.871, 1.102, 6.892], [9.403, 6.248, 9.081], [2.8, 4.201, 1.482], [7.041, 0.759, 1.947], [3.185, 1.913, 8.204], [0.202, 3.112, 0.632], [2.022, 0.092, 4.262], [1.429, 7.472, 8.286], [10.23, 1.428, 5.509]]}}, "run_times": ["melt and quench on the learned potential PET-MAD-S 1.6, 6 runs (98 to 101 atoms): 3,693 to 3,912 s each on 4 vCPUs (AMD EPYC).", "r²SCAN+rVV10 relaxation in VASP, 6 runs (98 to 101 atoms): 183 to 563 s each on 16 vCPUs (AMD EPYC, Intel Xeon).", "r²SCAN response to a field in VASP, 4 runs (98 to 101 atoms): 430 to 2,833 s each on 16 vCPUs (AMD EPYC, Intel Xeon).", "r²SCAN+rVV10 force constants in VASP, 4 runs (98 to 101 atoms): 378 to 802 s each on 16 vCPUs (AMD EPYC, Intel Xeon).", "r²SCAN+rVV10 elastic constants in VASP, 6 runs (98 to 101 atoms): 443 to 3,295 s each on 16 vCPUs (AMD EPYC, Intel Xeon).", "HSE06 levels in VASP, 4 runs (98 to 101 atoms): 60 to 105 s each on 16 vCPUs (AMD EPYC, Intel Xeon).", "r²SCAN optical spectrum in VASP, 4 runs (98 to 101 atoms): 206 to 462 s each on 16 vCPUs (AMD EPYC, Intel Xeon)."]}